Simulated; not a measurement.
{"formula": "CaCl2", "space_group": "P4_2/mnm", "property": "relaxed structure and ground state", "method": {"name": "BLYP", "program": "dft", "in_general": "The crystal is relaxed with density functional theory in a plane-wave PAW code, using BLYP, a GGA functional, with spin. DFT starts from a learned potential's guess (PET-MAD or PET-OMat) where that lies near the starting structure, and from the starting structure too where the guess goes far. A few collinear magnetic orders are tried wherever a moment survives, and the relaxation keeps the starting symmetry unless such an order lowers it. All this is at 0 K, for perfectly ordered crystals, without zero-point energy, spin–orbit coupling, a Hubbard U or long-range dispersion forces."}, "values": {"volume_Å3_per_atom": 30.25, "density_g_per_cm3": 2.03, "formation_energy_eV_per_atom": -2.552, "band_gap_eV": 5.24, "least_direct_gap_eV": 5.24, "magnetic_order": "none"}, "structure": {"cell": {"a": 6.546, "c": 4.235}, "sites": [["Ca", "2a", 0, 0, 0], ["Cl", "4f", 0.3037, 0.3037, 0]], "relaxed_in": "BLYP", "starting_structure": "a measured one from the Crystallography Open Database", "before_relaxation": {"space_group": "Pnnm", "cell": {"a": 6.24, "b": 6.43, "c": 4.2}, "sites": [["Ca", "2a", 0, 0, 0], ["Cl", "4g", 0.275, 0.325, 0]]}}, "measured": ["Measured at an unlisted temperature, in space group Pnnm: a = 6.240 Å, b = 6.430 Å and c = 4.200 Å (Zeitschrift für Kristallographie 90, 374, 1935; COD 1011280). Cells that old were often given in kX units, and so may be 0.2% too short. The relaxed volume is 7.7% larger. The relaxed crystal is more symmetric than the measured one: its cell's shape differs by strains of up to 2.3%, and its atoms are displaced by up to 0.23 Å."], "notes_on_the_results": {"notes": ["Relaxed CaCl₂: space group P4_2/mnm, 6 atoms in the primitive cell, 30.25 Å³ per atom, 2.03 g/cm³", "The crystal began in space group Pnnm with 6 atoms in the primitive cell, and ended within 0.03 Å of this higher symmetry.", "Neighbours: Ca has 6 Cl (4 at 2.79 and 2 at 2.81 Å) [CaCl₆ octahedron, angles 81 to 99°]. Cl has 3 Ca (2 at 2.79 and 1 at 2.81 Å).", "Formation energy: −2.552 eV per atom, from fcc Ca (space group Fm-3m) and Cl₂ molecules.", "Magnetism: no moments survive from a start with parallel spins.", "Band gap (BLYP): 5.24 eV, direct, at Γ."]}, "run_times": {"this_calculation": ["BLYP single point (6 atoms, 54 k-points, spin-polarised): 4 s on 4 vCPUs (Intel Xeon).", "BLYP relaxation, 3 runs (6 atoms): from 3 s (54 k-points, 2 steps) to 7 s (192 k-points, 2 steps) on 4 vCPUs, summing to 14 s.", "BLYP single point with band energies, 2 runs (6 atoms, 54 k-points): 3 s (bands at 14 k-points) and 10 s (bands at 93 k-points) on 4 vCPUs.", "Together these used 2.1 vCPU-minutes."]}}